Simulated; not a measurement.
{"formula": "La6Ir2AsSe3", "space_group": "C2/m", "property": "plasma frequency and Fermi velocity", "method": {"name": "r²SCAN+rVV10", "program": "Our DFT code and BoltzTraP2 26.3.1", "known_error": "In our tests on 28 metals, its plasma frequencies missed the measured ones by 13% in the median and were mostly too high, most of all in the magnets Fe and FeSn, at 1.7 and 2.6 times the measured."}, "notes": ["BoltzTraP2 interpolated the bands from 1352 irreducible k-points. The sums over the Fermi surface are at 300 K, without spin–orbit coupling. The plasma frequency is Drude's, unscreened. All electrons are taken to have one mean free path λ, which isn't calculated. Correlations that make electrons heavier are left out."], "structure": {"cell": {"a": 18.849, "b": 4.231, "c": 8.785, "beta": 105.6}, "sites": [["La", "4i", 0.1674, 0, 0.1056], ["La", "4i", 0.1739, 0, 0.5723], ["La", "4i", 0.4895, 0, 0.7488], ["Ir", "4i", 0.3321, 0, 0.6657], ["As", "2a", 0, 0, 0], ["Se", "2c", 0, 0, 0.5], ["Se", "4i", 0.3387, 0, 0.1629]], "relaxed_in": "r²SCAN+rVV10", "starting_structure": "a calculated one from the Alexandria database"}, "values": {"plasma_frequency_eV": 1.87, "rms_fermi_velocity_1e5_m_per_s": 3.07, "resistivity_times_mean_free_path_1e-16_ohm_m2": 45.2, "lowest_plasma_frequency_eV": 1.28, "highest_plasma_frequency_eV": 2.26, "resistivity_times_mean_free_path_along_best_axis_1e-16_ohm_m2": 33.0, "resistivity_times_mean_free_path_along_worst_axis_1e-16_ohm_m2": 82.5}, "ground_state": {"method": "r²SCAN+rVV10", "program": "our DFT code", "energy_above_hull_meV_per_atom": 19, "magnetic_order": "none"}, "repeats": [{"of": "a sum over the Fermi surface", "report": ["Fermi surface at 300 K, on the structure that our DFT code relaxed, by BoltzTraP2 on VASP's bands in r²SCAN+rVV10 without spin–orbit coupling.", "The plasma frequency is 2.26 eV along b, 1.95 at 5° from c and 1.28 at 5° from the normal to the bc plane, with a root mean square of 1.87. The root-mean-square velocity is 3.07 × 10⁵ m/s. On its own k-mesh and at 300 K, this sum has 0.40 states per eV and atom at the Fermi level.", "With one mean free path for all electrons, the resistivity times that path is 33.0 × 10⁻¹⁶ Ω m² along b, 41.9 at 7° from c and 82.5 at 7° from the normal to the bc plane, with a harmonic mean of 45.2.", "Each run chooses its own uniform k-mesh, which here has 5,184 points, so part of any difference from another run may be the mesh's."], "run_times": {"this_calculation": ["BoltzTraP2, band interpolation and Boltzmann transport, 4 runs (12 atoms, 4 bands): from 2 s (69 irreducible k-points) to 9 s (1,352 irreducible k-points) on 4 vCPUs (AMD EPYC), summing to 16 s."]}}], "notes_on_the_results": {"notes": ["The plasma frequency is 2.26 eV along b, 1.95 at 5° from c and 1.28 at 5° from the normal to the bc plane, with a root mean square of 1.87. On their own k-mesh, these sums have 0.40 states per eV and atom at the Fermi level.", "The resistivity times λ is 33.0 × 10⁻¹⁶ Ω m² along b, 41.8 at 7° from c and 82.5 at 7° from the normal to the bc plane, with a harmonic mean of 45.2."]}, "run_times": {"this_property": ["Our DFT code, r²SCAN+rVV10 single point with band energies, 7 runs (12 atoms, 135 k-points): from 18 s (bands at 69 k-points) to 85 s (bands at 1,352 k-points) on 16 vCPUs (AMD EPYC), summing to 4.5 min.", "BoltzTraP2, band interpolation and Boltzmann transport, 4 runs (12 atoms, 4 bands): from 3 s (69 irreducible k-points) to 10 s (1,352 irreducible k-points) on 4 vCPUs (AMD EPYC), summing to 20 s.", "Together these used 73 vCPU-minutes."]}}